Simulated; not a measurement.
{"formula": "FrPuF6", "space_group": "R-3", "property": "magnetic ground state among collinear orders", "method": {"name": "r²SCAN+U (U = 1 eV on Pu)", "program": "dft", "known_error": "Our tests don't give its error for the magnetic order of a compound of Np or Pu, and it can choose the wrong order, or give one to a crystal that really has none."}, "notes": ["The moments are spins alone, and a site's is that within a sphere whose radius is about 0.4 of its atom's shortest bond.", "The values with spin–orbit coupling rest on a further run, with no atom moved and the spins started along c. All the others leave it out. A small change in an actinide's spin doesn't show that the coupling matters little.", "Nearly all the compounds of Fr from which the hull is built are copies of like elements' compounds, so a missing competing phase is likelier than usual.", "The moments on plutonium are the spins alone, without the orbital moment, which opposes the spin and is usually as large or larger. The real moments on plutonium, and their order, may be quite different, or they may vanish.", "With spin–orbit coupling a gap in r²SCAN+U is usually too narrow, so it needn't be nearer the real one than the gap without."], "caution": "Some of these results are doubtful; see the notes after them.", "structure": {"cell": {"a": 8.119, "c": 8.435}, "sites": [["Fr", "3a", 0, 0, 0], ["Pu", "3b", 0, 0, 0.5], ["F", "18f", 0.0449, 0.2228, 0.6459]], "relaxed_in": "r²SCAN+U (U = 1 eV on Pu)", "starting_structure": "a guess, made by putting other elements into another crystal's structure, with its cell estimated from like compounds, by learned potentials and a fit to DFT's volumes"}, "values": {"magnetic_order": "ferromagnetic", "kind_of_order_is_decided_in_this_method": false, "net_moment_μB_per_formula_unit": 3.0, "magnetisation_T": 0.22, "site_moments_μB": {"Pu": 2.68}, "with_spin_orbit": {"sizes_of_spin_moments_μB": {"Pu": 2.52}, "net_spin_moment_μB_per_formula_unit": 2.85}, "without_it_on_the_same_k_points": {"sizes_of_spin_moments_μB": {"Pu": 2.68}, "net_spin_moment_μB_per_formula_unit": 3.0}}, "ground_state": {"method": "r²SCAN+U", "program": "dft", "energy_above_hull_meV_per_atom": 0}, "notes_on_the_results": {"notes": ["The lowest orders that were compared lie within 1 meV per magnetic atom of each other, so in this method the crystal would order only below about 10 K, if at all, unless other pairs of spins couple more strongly.", "The magnetic order is undecided, since the lowest states are too close to rank with confidence. One of them has opposed spins and no net moment, and the values are for another.", "This is the lowest state found from six collinear starts. With the full k-points, and relaxed only where that promised a gain, the best other state, in which the share of Pu–Pu pairs that are opposed is all at 5.47 Å, lies within 0.1 meV per Pu of it.", "The electrons with a U may settle in several states, and this is the lowest that a search found in this cell."]}}